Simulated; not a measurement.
{"formula": "C9H15N3O", "space_group": "P-1", "property": "effective masses", "method": {"name": "r²SCAN+rVV10 without spin–orbit coupling or phonons, as the bare bands' conductivity masses, averaged over each edge's carriers at 300 K", "program": "The DFT code and BoltzTraP2 26.3.1"}, "notes": ["A carrier's mass is the harmonic mean over directions.", "The distance to the next band is the least at one k-point, among the states within 0.1 eV of the edge.", "Values are capped at 50 mₑ. A heavier mass is only rough, and the interpolation's noise can make it far too light.", "Coordinates of k are in the reciprocal axes of the conventional cell.", "The remaining notes are on the crystal's structure and ground state.", "In a crystal of molecules, the gap in r²SCAN+rVV10 was typically 35 to 45% narrower than by G₀W₀ in our tests."], "values": {"electron_mass_mₑ": 3.9, "electron_masses_by_direction_mₑ": {"at 7° from the normal to the ac plane": 2.2, "at 4° from a": 3.5, "at 2° from the normal to the ab plane": 40}, "electron_density_of_states_mass_mₑ": 4.7, "effective_density_of_conduction_states_at_300_K_per_cm3": 2.5e+20, "conduction_bottom_at": "zone-boundary point k = (0, 0, 0.5)", "distance_to_the_next_conduction_band_eV": 0.16, "hole_mass_mₑ": 6.8, "hole_masses_by_direction_mₑ": {"at 6° from the normal to the ab plane": 4.4, "at 6° from [110]": 5.0, "at 5° from [1−10]": "over 50"}, "hole_density_of_states_mass_mₑ": 8.0, "effective_density_of_valence_states_at_300_K_per_cm3": 5.7e+20, "valence_top_at": "near k = (0.33, 0.22, −0.5)", "distance_to_the_next_valence_band_eV": 0.03}, "structure": {"cell": {"a": 7.549, "b": 7.843, "c": 7.918, "alpha": 95.44, "beta": 99.05, "gamma": 103.02}, "sites": [["C", "2i", 0.008, 0.2557, 0.1144], ["C", "2i", 0.0993, 0.7217, 0.4287], ["C", "2i", 0.1068, 0.4984, 0.7992], ["C", "2i", 0.2162, 0.2482, 0.6775], ["C", "2i", 0.2231, 0.8687, 0.3578], ["C", "2i", 0.2909, 0.5664, 0.9186], ["C", "2i", 0.3199, 0.8724, 0.858], ["C", "2i", 0.3542, 0.3266, 0.568], ["C", "2i", 0.3918, 0.7315, 0.8608], ["H", "2i", 0.0682, 0.771, 0.5516], ["H", "2i", 0.1359, 1.0004, 0.9493], ["H", "2i", 0.1411, 0.114, 0.6204], ["H", "2i", 0.1663, 0.6146, 0.4506], ["H", "2i", 0.1521, 0.9702, 0.3207], ["H", "2i", 0.2685, 0.8166, 0.2437], ["H", "2i", 0.2604, 0.5921, 0.0481], ["H", "2i", 0.2838, 0.2381, 0.8069], ["H", "2i", 0.2837, 0.3359, 0.4388], ["H", "2i", 0.345, 0.9321, 0.4559], ["H", "2i", 0.3714, 0.4684, 0.9243], ["H", "2i", 0.3982, 0.9969, 0.8296], ["H", "2i", 0.4326, 0.4588, 0.6273], ["H", "2i", 0.4525, 0.2455, 0.5551], ["H", "2i", 0.5258, 0.7384, 0.825], ["O", "2i", 0.1423, 0.2151, 0.061], ["N", "2i", 0.0263, 0.4195, 0.1985], ["N", "2i", 0.0772, 0.3497, 0.6893], ["N", "2i", 0.1493, 0.879, 0.898]], "relaxed_in": "r²SCAN+rVV10", "starting_structure": "a measured one from the Crystallography Open Database"}, "ground_state": {"method": "r²SCAN+rVV10", "program": "dft", "energy_above_hull_meV_per_atom": 143, "magnetic_order": "none"}, "notes_on_the_results": {"notes": ["Holes, whose edge lies at a point near k = (0.33, 0.22, −0.5): 4.41 mₑ at 6° from the normal to the ab plane, 5.02 at 6° from [110] and 55 at 5° from [1−10], with a harmonic mean of 6.76. Their density-of-states mass, with all bands and valleys, is 8.03 mₑ. At the edge's own wavevector, the next band lies 0.25 eV lower. Among the states within 0.1 eV of the edge, that vertical distance falls to about 0.03 eV.", "The remaining notes are on the crystal's structure and ground state.", "Its volume ends 8% smaller than in the measured structure from which it began. The calculation leaves out thermal and zero-point expansion."], "on_the_method": {"known_error": "We have no test on crystals of molecules or on bands as narrow as its electrons' and holes', whose masses depend strongly on the functional, and whose real carriers often hop as small polarons."}}, "run_times": {"this_property": ["r²SCAN+rVV10 single point with band energies, 6 runs (56 atoms, 3×3×3 k-mesh): from 6 s (bands at 1 k-point) to 42 s (bands at 320 k-points) on 16 vCPUs (AMD EPYC), summing to 2.4 min.", "BoltzTraP2, band interpolation and Boltzmann transport (56 atoms, 5 bands, 372 irreducible k-points): 6 s on 4 vCPUs (AMD EPYC).", "Together these used 39 vCPU-minutes."]}}